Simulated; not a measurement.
{"formula": "SrAg3Al2", "space_group": "Cmcm", "property": "plasma frequency and Fermi velocity", "method": {"name": "r²SCAN", "program": "The DFT code and BoltzTraP2 26.3.1", "known_error": "In our tests on 28 metals, its plasma frequencies missed the measured ones by 13% in the median and were mostly too high, most of all in the magnets Fe and FeSn, at 1.7 and 2.6 times the measured."}, "notes": ["BoltzTraP2 interpolated the bands from 943 irreducible k-points. The sums over the Fermi surface are at 300 K, without spin–orbit coupling. The plasma frequency is Drude's, unscreened. All electrons are taken to have one mean free path λ, which isn't calculated. Correlations that make electrons heavier are left out."], "structure": {"cell": {"a": 10.664, "b": 8.827, "c": 5.462}, "sites": [["Sr", "4c", 0, 0.1828, 0.25], ["Ag", "4c", 0, 0.5586, 0.25], ["Ag", "8g", 0.1954, 0.7722, 0.25], ["Al", "8e", 0.2862, 0, 0]], "relaxed_in": "r²SCAN", "starting_structure": "a calculated one from the Open Quantum Materials Database"}, "values": {"plasma_frequency_eV": 3.88, "rms_fermi_velocity_1e5_m_per_s": 5.82, "resistivity_times_mean_free_path_1e-16_ohm_m2": 20.6, "lowest_plasma_frequency_eV": 3.61, "highest_plasma_frequency_eV": 4.34, "resistivity_times_mean_free_path_along_best_axis_1e-16_ohm_m2": 17.4, "resistivity_times_mean_free_path_along_worst_axis_1e-16_ohm_m2": 23.6}, "ground_state": {"method": "r²SCAN", "program": "dft", "energy_above_hull_meV_per_atom": 1, "magnetic_order": "none"}, "notes_on_the_results": {"notes": ["The plasma frequency is 4.34 eV along c, 3.63 along b and 3.61 along a, with a root mean square of 3.88. On their own k-mesh, these sums have 0.36 states per eV and atom at the Fermi level.", "The resistivity times λ is 17.4 × 10⁻¹⁶ Ω m² along c, 21.9 along a and 23.6 along b, with a harmonic mean of 20.6."]}, "run_times": {"this_property": ["r²SCAN single point with band energies, 7 runs (12 atoms, 180 k-points): from 12 s (bands at 58 k-points) to 32 s (bands at 943 k-points) on 16 vCPUs (AMD EPYC), summing to 2.0 min.", "BoltzTraP2, band interpolation and Boltzmann transport, 4 runs (12 atoms, 6 bands): from 5 s (58 irreducible k-points) to 11 s (943 irreducible k-points) on 4 vCPUs (AMD EPYC), summing to 29 s.", "Together these used 35 vCPU-minutes."]}}